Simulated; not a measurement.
{"formula": "Ag3OF", "space_group": "C2/m", "property": "band gap", "method": {"name": "HSE06, without phonons or spin–orbit coupling, but for the values that name the coupling", "program": "dft", "known_error": "In our tests on 80 compounds of Cu or Ag, HSE06 missed the measured gap by 0.35 eV on average, and was usually too narrow."}, "notes": ["HSE06's band edges were sought on its k-mesh, at points where the ground state's bands lie at or near their edges, and where its own levels pointed to a narrower gap. So a place that symmetry doesn't fix is usually taken from those bands, and is only rough.", "The change that spin–orbit coupling makes to the gap is from HSE06 made self-consistent with it.", "Coordinates of k are in the reciprocal axes of the conventional cell.", "The remaining notes are on the crystal's structure and ground state.", "r²SCAN puts Cu's and Ag's filled d levels too high, so such a compound's gap is typically 0.8 to 1.5 eV too narrow, and can close."], "values": {"band_gap_eV": 0.56, "gap_type": "indirect", "valence_top_at": "zone-boundary point k = (0.5, 0.5, 0)", "conduction_bottom_at": "Γ", "least_direct_gap_eV": 1.31, "least_direct_gap_at": "near k = (0.36, 0, 0)", "band_gap_with_spin_orbit_eV": 0.56, "least_direct_gap_with_spin_orbit_eV": 1.3}, "structure": {"cell": {"a": 11.05, "b": 4.446, "c": 6.892, "beta": 118.45}, "sites": [["Ag", "4i", 0.0616, 0, 0.3443], ["Ag", "4i", 0.3257, 0, 0.3391], ["Ag", "4i", 0.3448, 0, 0.872], ["O", "4i", 0.4624, 0, 0.6941], ["F", "4i", 0.1736, 0, 0.9711]], "relaxed_in": "r²SCAN", "starting_structure": "a calculated one from the Alexandria database"}, "ground_state": {"method": "r²SCAN", "program": "dft", "energy_above_hull_meV_per_atom": 62, "band_gap_eV": 0.0, "magnetic_order": "none"}, "notes_on_the_results": {"notes": ["The structure was relaxed as a metal's, since r²SCAN leaves it no gap."]}, "run_times": {"this_property": ["HSE06 single point with band energies, 2 runs (10 atoms): 26 s (100 k-points, bands at 3 k-points) and 28 s (108 k-points, bands at 5 k-points) on 16 vCPUs (AMD EPYC).", "HSE06 single point, 2 runs (10 atoms): 19 s (108 k-points) and 19 s (100 k-points) on 16 vCPUs (AMD EPYC).", "r²SCAN+SOC single point with band energies (10 atoms, 192 k-points, with a search for the band edges over many further k-points): 20 s on 16 vCPUs (AMD EPYC).", "HSE06+SOC single point with band energies, 2 runs (10 atoms, 100 k-points): 96 s (bands at 1 k-point) and 1.9 min (bands at 2 k-points) on 32 vCPUs (AMD EPYC).", "Together these used 2.4 vCPU-hours."]}}